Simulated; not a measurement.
{"formula": "Bi2WO4(TeO3)2", "space_group": "C2/c", "property": "quasiparticle band gap", "method": {"name": "G₀W₀ from r²SCAN, without phonons or spin–orbit coupling, but for the values that name the coupling", "program": "dft", "known_error": "In our tests on 47 oxides of early transition metals, G₀W₀ from r²SCAN was nearly always too wide: by 0.3 eV on average against ten band gaps, and by 1.2 against 37 edges of absorption. With Ti, V or Cr that is probably partly because our basis is incomplete."}, "notes": ["For the gap with spin–orbit coupling, each band edge is moved as the coupling moves it in r²SCAN.", "Excitons absorb light below this gap: by some tens of meV in a covalent semiconductor, by up to several tenths of an eV in an oxide, and by 1 to 4 eV where molecular ions or separate groups, such as NO₂⁻ or VO₄³⁻, hold them.", "The DFT code gives the quasiparticle levels, and our own scripts extrapolate them in plane waves and k-points and interpolate them onto a denser mesh of k-points.", "Coordinates of k are in the reciprocal axes of the conventional cell."], "caution": "The crystal's structure or ground state is in some doubt; see the notes after the results.", "structure": {"cell": {"a": 12.478, "b": 5.584, "c": 12.224, "beta": 91.19}, "sites": [["Bi", "8f", 0.0921, 0.2443, 0.0463], ["W", "4e", 0, 0.8142, 0.25], ["Te", "8f", 0.1928, 0.2682, 0.3581], ["O", "8f", 0.0021, 0.0961, 0.8998], ["O", "8f", 0.0761, 0.3942, 0.4383], ["O", "8f", 0.1101, 0.3849, 0.7409], ["O", "8f", 0.1156, 0.1096, 0.2453], ["O", "8f", 0.2186, -0.0024, 0.4499]], "relaxed_in": "r²SCAN+rVV10", "starting_structure": "a calculated one from the Materials Project"}, "values": {"band_gap_eV": 4.33, "gap_type": "indirect", "valence_top_at": "zone-boundary point k = (1, 0, 0)", "conduction_bottom_at": "zone-boundary point k = (0.5, 0.5, 0)", "least_direct_gap_eV": 4.42, "least_direct_gap_at": "zone-boundary point k = (0.5, 0.5, 0)", "numerical_error_eV": 0.09, "quasiparticle_weight_at_valence_top": 0.77, "quasiparticle_weight_at_conduction_bottom": 0.81, "gap_between_the_same_states_in_r²SCAN_eV": 3.14, "gap_between_the_same_states_with_bare_exchange_eV": 11.1, "band_gap_with_spin_orbit_eV": 4.04, "conduction_bottom_with_spin_orbit_at": "near k = (0, 0.42, 0)", "least_direct_gap_with_spin_orbit_eV": 4.16}, "ground_state": {"method": "r²SCAN+rVV10", "program": "dft", "energy_above_hull_meV_per_atom": 0, "band_gap_eV": 3.12, "band_gap_with_spin_orbit_eV": 2.85, "magnetic_order": "none"}, "notes_on_the_results": {"notes": ["G₀W₀ starts from r²SCAN without rVV10, whose gap on this structure is 3.14 eV.", "On 15 k-points, with the screening and the empty bands cut off at 100 eV, G₀W₀'s gap is an unconverged 4.04 eV. Extrapolating the mesh, from 9 and 15 points, changes that by +0.02 eV. Extrapolating the basis, by runs with harder PAW files and cutoffs of up to 260 eV on a coarser mesh, and by a remainder that is fitted to higher cutoffs in small cells, changes it by +0.27 eV. An edge lies between the mesh's points, where the correction is interpolated. The numerical error is about ±0.09 eV, mostly from the basis.", "The remaining notes are on the crystal's structure and ground state.", "The ground state's band edges weren't searched for again with spin–orbit coupling, so its gap with that may be too wide."]}, "run_times": {"this_property": ["G₀W₀@r²SCAN quasiparticle energies with their ground state, 4 runs (30 atoms): from 23 s (9 k-points, 1,103 bands, 100 eV screening cutoff) to 69 s (15 k-points, 1,103 bands, 100 eV screening cutoff) on 16 vCPUs (Intel Xeon), summing to 3.0 min.", "G₀W₀@r²SCAN quasiparticle energies with their ground state (30 atoms, 3 k-points, 1,103 bands, 100 eV screening cutoff): 43 s on 4 vCPUs (Intel Xeon).", "G₀W₀@r²SCAN quasiparticle energies with their ground state (30 atoms, 3 k-points, 4,219 bands, 260 eV screening cutoff): 2.0 min on 60 vCPUs (Intel Xeon).", "r²SCAN+rVV10 single point with band energies (30 atoms, 24 k-points, bands at 8 k-points): 10 s on 16 vCPUs (Intel Xeon).", "r²SCAN+rVV10 single point with band energies (30 atoms, 24 k-points, bands at 1 k-point): 21 s on 4 vCPUs (Intel Xeon).", "r²SCAN single point (30 atoms, 24 k-points): 17 s on 4 vCPUs (AMD EPYC).", "r²SCAN single point (30 atoms, 108 k-points): 17 s on 16 vCPUs (AMD EPYC).", "r²SCAN single point with band energies, 2 runs (30 atoms, 24 k-points): 10 s (bands at 44 k-points) and 10 s (bands at 12 k-points) on 16 vCPUs (AMD EPYC).", "r²SCAN+SOC single point with band energies (30 atoms, 24 k-points, with a search for the band edges over many further k-points): 50 s on 16 vCPUs (Intel Xeon).", "r²SCAN single point with band energies (30 atoms, 24 k-points, bands at 1 k-point): 18 s on 4 vCPUs (Intel Xeon).", "Together these used 3.4 vCPU-hours."]}}